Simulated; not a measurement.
{"formula": "Y4GaTeS2", "space_group": "P2/m", "property": "optical response and colour of a metal", "method": {"name": "r²SCAN", "program": "dft", "known_error": "In our tests on 21 metals, its reflectance near 633 nm missed the measured one by 4 percentage points in the median, but by 19 to 28 in copper, TiN and AuAl₂, and in an earlier test by 38 in VN."}, "notes": ["The spectrum is that of independent particles, without local fields or spin–orbit coupling. The free electrons' damping isn't calculated, but taken as 0.1 eV. The transitions between bands are smeared by 0.1 eV, and their lifetimes, which would smooth peaks and dips, are left out.", "A reflectance is a flat surface's at normal incidence, and the colour is that of its mirror reflection in daylight. They and ε are means over polarisations. The film is free-standing and has that mean ε, and the sunlight is AM1.5G. The sphere is far smaller than the wavelength, and a value for a range is a mean over photon energy.", "The lowest plasmon is taken as the first energy at which ε₁ rises through zero with an ε₂ under 2, or under 5 if that zero is sharp. The strongest peak of energy loss can lie far higher. Over 8 eV ε₁ often grazes zero, so the plasmon can be many eV wide, and another zero could have counted. Its energy hasn't been tested against measurement."], "structure": {"cell": {"a": 7.13, "b": 3.993, "c": 7.238, "beta": 108.66}, "sites": [["Y", "2m", 0.2688, 0, 0.7784], ["Y", "2n", 0.2601, 0.5, 0.2437], ["Ga", "1a", 0, 0, 0], ["Te", "1f", 0, 0.5, 0.5], ["S", "1e", 0.5, 0.5, 0], ["S", "1g", 0.5, 0, 0.5]], "relaxed_in": "r²SCAN", "starting_structure": "a calculated one from the Alexandria database"}, "values": {"unscreened_plasma_energy_of_free_electrons_eV": 3.37, "least_unscreened_plasma_energy_over_polarisations_eV": 2.75, "polarisation_of_plasmon_and_onset": "in the direction in which the crystal conducts best", "lowest_plasmon_eV": 16.45, "interband_onset_eV": null, "reflectance_percent": {"450 nm": 31, "550 nm": 36, "633 nm": 41, "650 nm": 42}, "permittivity_at_633_nm": {"ε1": 0.28, "ε2": 9.5}, "interband_ε2": {"0.5 eV": 23, "0.75 eV": 21, "1 eV": 18, "1.25 eV": 15, "1.5 eV": 13, "2 eV": 9.1, "3 eV": 6.2, "5 eV": 6.2}, "colour_CIELAB": {"L*": 67, "a*": 4, "b*": 7, "C*": 8}, "sunlight_absorbed_by_an_opaque_piece_percent": 55, "daylight_through_a_10_nm_film_percent": 47, "width_of_hyperbolic_range_eV": 0.0, "absorption_of_a_small_sphere_in_water_um2_per_um3": {"400 to 700 nm": 24, "700 to 1350 nm": 9.7}, "mean_interband_ε2_from_800_to_2500_nm": 18}, "ground_state": {"method": "r²SCAN", "program": "dft", "energy_above_hull_meV_per_atom": 74, "magnetic_order": "none"}, "notes_on_the_results": {"notes": ["The free electrons' plasma energy is 3.37 eV (3.7 at 20° from a, 3.6 along b and 2.8 at 38° from c). The plasmon is given for light polarised in the direction in which the crystal conducts best. That polarisation's ε₁ first rises through zero at 0.92 eV, but with an ε₂ of 15 that is too damped to count as a plasmon. The lowest zero that is sharp, or has little loss, is the plasmon at 16.45 eV.", "Up to 8 eV, the mean ε₂ of the transitions between bands has a local peak of 7.3 at 6.0 eV. For light polarised in the direction in which the crystal conducts best, the ε₂ of the transitions between bands is already over 1 at 0.3 eV, the lowest energy that is looked at, so no onset is given. A clear window, in which it stays under 1 just above the plasmon, is looked for only where the plasmon lies under 5 eV.", "At 633 nm, by axis, ε is −1.1 + 6.8i along b, 0.07 + 11i perpendicular to the bc plane and 1.9 + 11i along c. Depending on the polarisation, the reflectance runs from 40 to 43%, a contrast of 3 points.", "The absorption of a small sphere of it in water has no strong, clear peak between 0.5 and 5 eV. The sphere's plasmon needs ε₁ near −3.5 and a small ε₂.", "From 0.51 eV to 2.17 eV, ε₁ is negative for one polarisation and positive for another, and that is the widest of several such stretches. But to count as hyperbolic it has to be larger in size than ε₂ in both, and no such range is 0.05 eV wide. Within that stretch it comes nearest at 1.00 eV, where ε is −17 + 23i along b and 7.5 + 20i at 53° from a."]}, "run_times": {"this_property": ["r²SCAN single point with independent-particle optics (8 atoms, 324 k-points, 119 bands, k·p interpolation between the k-points): 95 s on 4 vCPUs (AMD EPYC)."]}}